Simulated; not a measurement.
{"formula": "CuC10N2H8Br4", "space_group": "P-1", "property": "refractive index and optical absorption", "method": {"name": "r²SCAN+rVV10 by independent particles, moved to HSE06's gap, without excitons, local fields, phonons or spin–orbit coupling", "program": "dft", "known_error": "We have no test on magnets, and in our tests on 54 other crystals with direct gaps over 1.2 eV, it missed the refractive index measured below the gap by 3% on average."}, "notes": ["In a magnet one shift for all transitions is crude, and those within an ion's own shell, which colour many such crystals, are missing. Local fields, which are strong in a molecule or a molecular ion, would lower the index most along its bonds, and can halve the birefringence.", "The onsets share the error of HSE06's gap. In our tests on 44 magnetic insulators of 3d metals, HSE06 missed the measured gap, mostly an edge of absorption, by 0.7 eV on average, and was usually too wide.", "Coordinates of k are in the reciprocal axes of the conventional cell.", "The remaining notes are on the crystal's structure and ground state.", "r²SCAN binds monovalent Cu in halides too weakly against divalent Cu and the metal, by 0.3 to 0.5 eV for each Cu atom in our tests against measurement. So it makes the real CuCl, CuBr and CuI unstable, and halides with less Cu too stable.", "Without a U, the gap in r²SCAN+rVV10 of a compound with moments on an open d shell can be several times too narrow.", "r²SCAN+rVV10 can choose the wrong magnetic order, or give one to a crystal that really has none."], "caution": "The crystal's structure or ground state is in some doubt; see the notes after the results.", "structure": {"cell": {"a": 6.03, "b": 7.276, "c": 8.58, "alpha": 100.53, "beta": 95.25, "gamma": 111.99}, "sites": [["N", "2i", 0.1028, 0.154, 0.8364], ["H", "2i", 0.1539, 0.7997, 0.5107], ["H", "2i", 0.2706, 0.4373, 0.5001], ["H", "2i", 0.4089, 0.5124, 0.2644], ["H", "2i", 0.4645, 0.2925, 0.9438], ["Cu", "1a", 0, 0, 0], ["C", "2i", 0.0131, 0.7734, 0.4115], ["C", "2i", 0.0647, 0.8704, 0.2867], ["C", "2i", 0.226, 0.358, 0.5957], ["C", "2i", 0.3341, 0.28, 0.8423], ["C", "2i", 0.4023, 0.3858, 0.7243], ["Br", "2i", 0.0773, 0.7191, 0.8464], ["Br", "2i", 0.3849, 0.0467, 0.2778]], "relaxed_in": "r²SCAN+rVV10", "starting_structure": "a measured one from the Crystallography Open Database"}, "values": {"refractive_index_at_long_wavelengths": 1.85, "electronic_permittivity": 3.44, "refractive_index_at_589_nm": 1.91, "refractive_index_at_589_nm_by_polarisation": {"at 32° from b": 1.8, "at 30° from c": 1.9, "at 41° from a": 2.03}, "birefringence_at_long_wavelengths": 0.237, "birefringence_at_589_nm": 0.23, "abbe_number": 20, "onset_of_direct_absorption_at_1_per_μm_eV": 3.29, "onset_above_band_gap_eV": 0.48, "onset_of_direct_absorption_at_10_per_μm_eV": 4.02, "direct_absorption_at_589_nm_per_μm": 0, "efficiency_of_an_ideal_solar_cell_0.5_μm_thick_by_direct_absorption_percent": 1.6}, "ground_state": {"method": "r²SCAN+rVV10", "program": "dft", "energy_above_hull_meV_per_atom": 298, "magnetic_order": "ferromagnetic", "kind_of_order_is_decided_in_this_method": false}, "notes_on_the_results": {"notes": ["Every transition is moved up by 1.32 eV, which makes the least direct gap 3.19 eV, as in HSE06. The band gap in HSE06 is 2.82 eV, and without a phonon or the flip of a spin nothing is absorbed between the two.", "The transition across r²SCAN+rVV10's least direct gap, at the zone-boundary point k = (0, 0, 0.5), is forbidden or nearly so: its Kane energy 2|p|²/m is under 0.01 eV. The first transition at that point whose mean Kane energy is 1 eV or more lies 1.14 eV higher.", "The polarisations' onsets lie close together: their spread, from where one reaches 1 per μm to where all do, is 0.03 eV.", "Up to 10 eV, the mean ε₂, smoothed by 0.1 eV, has peaks of 2.1 at 4.2 eV, 4.2 at 5.8 eV, 4.8 at 6.4 eV and 2.6 at 8.3 eV.", "Sunlight (AM1.5G) offers 3.0 mA/cm² above the band gap of 2.82 eV, of which a film 500 nm thick on a mirror, with no reflection at its front, absorbs 0.7 by direct transitions. With only the radiative loss of a perfect absorber with that gap, a film's efficiency would be 1.6%.", "The remaining notes are on the crystal's structure and ground state.", "The magnetic order is undecided, since the lowest states are too close to rank with confidence."]}, "run_times": {"this_property": ["HSE06 single point with band energies (25 atoms, 24 k-points, bands at 5 k-points, spin-polarised): 25 s on 16 vCPUs (AMD EPYC).", "r²SCAN+rVV10 single point with independent-particle optics (25 atoms, 120 k-points, 60-point k-mesh for the optics, 127 bands, k·p interpolation between the k-points, spin-polarised): 51 s on 16 vCPUs (AMD EPYC).", "r²SCAN+rVV10 single point with independent-particle optics (25 atoms, 120 k-points, 1 k-point for the optics, 36 empty bands, spin-polarised): 50 s on 16 vCPUs (AMD EPYC).", "Together these used 34 vCPU-minutes."]}}